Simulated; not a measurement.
{"reaction": "SeCl(NHtBu) → SeCl + NHtBu", "what": "Loss of NHtBu from (tert-butylamido)chloroselenium as a radical, in the gas", "ligands": {"NHtBu": "tert-butylamido"}, "about": "Each species is calculated as one uncharged molecule in vacuum, in its lowest form found, whatever its form in a real solid, liquid or vapour. Molecules are chosen to fill series, and some have never been made.", "series": ["Loss of NHtBu from MCl(NHtBu) as a radical, in the gas", "Loss of X from SeClX as a radical, in the gas", "Loss of NHtBu from Se(NHtBu)Z as a radical, in the gas"], "method": {"program": "Our DFT code, in Gaussian basis sets, with all electrons and scalar relativity (X2C).", "structures": "Shapes, conformers and spins were searched with the learned potential OrbMol-v2. The lowest few of each spin were then relaxed in PBE0-D3(BJ), which also gave the harmonic vibrations. That used x2c-TZVPPall on C and H, and the energies' basis on other atoms.", "energies": "Single points on those structures, each with a search for lower electronic states, in x2c-TZVPPall (quadruple zeta from K on) with added diffuse functions, and with no counterpoise correction. Open shells are unrestricted, and so is a singlet where that lowers it. Each species has the spin that is lowest in ωB97M-V, which is the main method. ωB97M(2) is a double hybrid.", "CCSD(T)": "On restricted Hartree–Fock orbitals, in x2c-TZVPPall, plus MP2's change on going to x2c-QZVPPall with added diffuse functions. Hf to Hg instead have cc-pwCVTZ-PP and cc-pwCVQZ-PP, with core potentials. The valence is correlated, with any shells just under it, and the rest is frozen. It isn't extrapolated to a complete basis.", "ωB97M-V in PySCF": "A repeat in a second code, PySCF, on the same structures, in def2-TZVPPD, which has core potentials beyond Kr and otherwise no relativity.", "thermal_terms": "An ideal gas at 1 bar, of rigid rotors with PBE0-D3(BJ)'s unscaled harmonic vibrations. The entropy of modes under about 100 cm⁻¹ is damped by Grimme's formula. Only one conformer counts, so entropies and free energies of floppy molecules are rough. All the methods share these terms, and the spin–orbit shift.", "charges_and_bond_orders": "Intrinsic charges and spin populations come from our DFT code's own form of intrinsic atomic orbitals, and bond orders are Wiberg–Mayer indices in similar orbitals.", "spin_orbit_coupling": "Only degenerate radicals' first-order lowering is counted, from their PBE0 orbitals, or for a free atom from our DFT code's built-in PBE atom."}, "check_against_measurements": "This reaction counts as unchecked, as the check had too few cases like it. On 36 measured main-group bond enthalpies (nearly all to H, halogens or alkyls, and none of them to Ga or In), ωB97M-V is off by a mean of 10 kJ/mol (3.1%), and passes the marks that were set beforehand.", "check_of_the_search": "Of 139 random reactions that were searched again, with 2.5 times the effort and other random starts, 0 of 263 species and 2 of 32 saddles came out over 4 kJ/mol lower. The largest fall in a barrier was 41 kJ/mol (13%). The reaction enthalpies moved by a mean of 0.1 kJ/mol (0.04%). That leaves out 1 whose repeat hadn't ended.", "products_less_reactants": {"enthalpy_at_298_K_kJ_per_mol": {"ωB97M-V": 246.2, "PBE0-D3(BJ)": 247.7, "r²SCAN-D4": 238.6, "ωB97M(2)": 258.2, "CCSD(T)": 250.6, "ωB97M-V in PySCF": 249.6}, "agreement": "The 6 values agree on its sign. They span 20 kJ/mol, or 8% of ωB97M-V's.", "its_parts_kJ_per_mol": {"ωB97M-V electronic energy": 267.7, "spin–orbit shift": -10.5, "PBE0-D3(BJ) zero-point energy": -13.2, "heating to 298 K": 2.1}, "PBE0-D3(BJ)_entropy_at_298_K_J_per_mol_K": 168, "ωB97M-V_Gibbs_energy_at_1_bar_kJ_per_mol": {"298 K": 196, "500 K": 161, "700 K": 125}, "D3(BJ)_dispersion's_part_of_PBE0's_value_kJ_per_mol": 14.3}, "the_broken_bond_in_PBE0-D3(BJ)": {"ligand": "NHtBu", "distances_Å": {"Se–N": 1.769}, "bond_order": 1.12, "relaxed_force_constant_N_per_m": 377, "ligand's_intrinsic_charge_e": -0.1, "ligand's_Bader_charge_e": -0.28, "electronic_energy_to_part_the_unrelaxed_fragments_kJ_per_mol": 287, "their_relaxation_afterwards_kJ_per_mol": {"the rest": -9, "the ligand": -9}}, "ceilings_on_the_rate": {"method": "A rough ceiling, as no path was searched: the equilibrium constant, times the rate at which the two products would rejoin if every collision of hard spheres 5 Å across did so, and at most kT/h. A barrier to rejoining, a change of spin or the need to line up makes the real rate lower, perhaps by powers of ten. It's the forward rate alone, in the high-pressure limit, so a small molecule at a reactor's pressure can be far slower, and a surface far faster. The rates aren't checked against measurements, and an error of 10 kJ/mol changes one 8-fold at 300 °C. The methods share their entropies, whose error can be tenfold too, and isn't in the spread.", "200 °C": {"log10_of_the_rate_per_s": {"ωB97M-V": -8.5, "PBE0-D3(BJ)": -8.7, "r²SCAN-D4": -7.7, "ωB97M(2)": -9.8, "CCSD(T)": -9.0}, "spread_across_methods_in_powers_of_ten": 2.2, "in_ωB97M-V": {"set_by": "the products' parting", "ΔH_kJ_per_mol": 246, "log10_of_the_prefactor_of_exp(−ΔH/RT)_per_s": 18.6}}, "300 °C": {"log10_of_the_rate_per_s": {"ωB97M-V": -3.8, "PBE0-D3(BJ)": -3.9, "r²SCAN-D4": -3.1, "ωB97M(2)": -4.9, "CCSD(T)": -4.2}, "spread_across_methods_in_powers_of_ten": 1.8, "in_ωB97M-V": {"set_by": "the products' parting", "ΔH_kJ_per_mol": 245, "log10_of_the_prefactor_of_exp(−ΔH/RT)_per_s": 18.6}}, "400 °C": {"log10_of_the_rate_per_s": {"ωB97M-V": -0.4, "PBE0-D3(BJ)": -0.5, "r²SCAN-D4": 0.2, "ωB97M(2)": -1.4, "CCSD(T)": -0.8}, "spread_across_methods_in_powers_of_ten": 1.5, "in_ωB97M-V": {"set_by": "the products' parting", "ΔH_kJ_per_mol": 245, "log10_of_the_prefactor_of_exp(−ΔH/RT)_per_s": 18.6}}}, "species": [{"species": "SeCl(NHtBu)", "name": "(tert-butylamido)chloroselenium", "formula": "C4H10ClNSe", "spin": "singlet", "starts_relaxed": {"by the learned potential": 32, "by DFT, until clearly higher": 1}, "in_PBE0-D3(BJ)": {"bonds_to_the_centre": [{"ligand": "Cl", "count": 1, "distances_Å": {"Se–Cl": 2.229}, "bond_order": 0.78, "relaxed_force_constant_N_per_m": 179, "ligand's_intrinsic_charge_e": -0.32}, {"ligand": "NHtBu", "count": 1, "distances_Å": {"Se–N": 1.769}, "bond_order": 1.12, "relaxed_force_constant_N_per_m": 377, "ligand's_intrinsic_charge_e": -0.1}], "angles_degrees": {"Cl–Se–N": [107]}, "centre's_charge_e": {"intrinsic": 0.42, "Bader": 0.71}, "dipole_moment_D": 3.19, "highest_filled_level_eV": -6.53, "orbital_gap_eV": 4.87, "zero_point_energy_kJ_per_mol": 367.8, "entropy_at_298_K_J_per_mol_K": 409, "strongest_harmonic_infrared_bands_[cm⁻¹,km/mol]": [[356, 66], [584, 97], [1256, 66], [3123, 40], [3140, 42]], "atoms_Å": "Se 0.000 0.000 0.000; Cl 0.774 -1.941 -0.776; C 1.187 2.305 -1.893; C 0.019 1.519 -2.461; C -0.980 2.466 -3.117; C 0.512 0.492 -3.476; N -0.719 0.862 -1.367; H 1.689 2.842 -2.698; H 1.914 1.646 -1.418; H 0.844 3.029 -1.152; H -1.844 1.918 -3.502; H -0.513 2.980 -3.958; H -1.333 3.211 -2.403; H 1.221 -0.197 -3.018; H -0.320 -0.094 -3.873; H 1.004 0.993 -4.313; H -1.608 0.484 -1.663"}}, {"species": "SeCl", "name": "selenium monochloride", "formula": "ClSe", "spin": "doublet", "⟨S²⟩_in_ωB97M-V": 0.753, "starts_relaxed": {"by the learned potential": 8, "by DFT, until clearly higher": 1}, "in_PBE0-D3(BJ)": {"bonds_to_the_centre": [{"ligand": "Cl", "count": 1, "distances_Å": {"Se–Cl": 2.117}, "bond_order": 1.16, "relaxed_force_constant_N_per_m": 298, "ligand's_intrinsic_charge_e": -0.13}], "centre's_charge_e": {"intrinsic": 0.13, "Bader": 0.3}, "centre's_intrinsic_spin_population": 0.89, "dipole_moment_D": 0.67, "highest_filled_level_eV": -6.81, "orbital_gap_eV": 2.36, "zero_point_energy_kJ_per_mol": 2.7, "entropy_at_298_K_J_per_mol_K": 245, "strongest_harmonic_infrared_bands_[cm⁻¹,km/mol]": [[455, 21]], "atoms_Å": "Se 0.000 0.000 0.000; Cl -0.009 -1.930 0.871"}}, {"species": "NHtBu", "name": "tert-butylaminyl radical", "formula": "C4H10N", "smiles": "CC(C)(C)[NH]", "spin": "doublet", "⟨S²⟩_in_ωB97M-V": 0.754}], "run_times": ["search over shapes, conformers and spins, with the learned potential OrbMol-v2, 3 runs (2 to 17 atoms): 10 to 93 s each on 4 vCPUs (AMD EPYC).", "PBE0-D3(BJ) relaxations and vibrations, in our DFT code (17 atoms): 132 s on 8 vCPUs (AMD EPYC).", "single points in four functionals, with PBE0's charges and bond orders, in our DFT code (17 atoms): 133 s on 8 vCPUs (AMD EPYC).", "PBE0-D3(BJ) relaxations and vibrations, in our DFT code, 2 runs (2 to 15 atoms): 38 to 48 s each on 4 vCPUs (AMD EPYC).", "single points in four functionals, with PBE0's charges and bond orders, in our DFT code, 2 runs (2 to 15 atoms): 37 to 65 s each on 4 vCPUs (AMD EPYC).", "CCSD(T) in a triple-zeta basis, and MP2 in a quadruple-zeta one, in our DFT code, 2 runs (15 to 17 atoms): 133 to 299 s each on 16 vCPUs (AMD EPYC).", "CCSD(T) in a triple-zeta basis, and MP2 in a quadruple-zeta one, in our DFT code (2 atoms): 16 s on 4 vCPUs (AMD EPYC).", "PBE0-D3(BJ) single points of the two unrelaxed fragments, in our DFT code (2 atoms): 10 s on 4 vCPUs (AMD EPYC)."]}